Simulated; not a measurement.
{"formula": "Tl3Mn2VSe6", "space_group": "C2/m", "property": "plasma frequency and Fermi velocity", "method": {"name": "r²SCAN", "program": "The DFT code and BoltzTraP2 26.3.1", "known_error": "In our tests on 28 metals, its plasma frequencies missed the measured ones by 13% in the median and were mostly too high, most of all in the magnets Fe and FeSn, at 1.7 and 2.6 times the measured."}, "notes": ["BoltzTraP2 interpolated the bands from 582 irreducible k-points. The sums over the Fermi surface are at 300 K, without spin–orbit coupling. The plasma frequency is Drude's, unscreened. All electrons are taken to have one mean free path λ, which isn't calculated. Correlations that make electrons heavier are left out.", "These are the figures of the magnetic order that is given, and can change much with that order.", "The remaining notes are on the crystal's structure and ground state.", "Without a U, r²SCAN can turn an insulating sulfide or selenide with moments into a metal, as r²SCAN did GaV₄S₈ in our tests, though most such metals had no gap in HSE06 either.", "r²SCAN can give a metal moments that are too large, or that the real one lacks, and can choose the wrong order."], "values": {"plasma_frequency_eV": 1.94, "rms_fermi_velocity_1e5_m_per_s": 3.07, "resistivity_times_mean_free_path_1e-16_ohm_m2": 44.5, "lowest_plasma_frequency_eV": 1.8, "highest_plasma_frequency_eV": 2.13, "resistivity_times_mean_free_path_along_best_axis_1e-16_ohm_m2": 38.3, "resistivity_times_mean_free_path_along_worst_axis_1e-16_ohm_m2": 52.5, "spin_polarisation_of_current_percent": 48}, "structure": {"cell": {"a": 6.677, "b": 11.57, "c": 7.712, "beta": 106.64}, "sites": [["Tl", "2a", 0, 0, 0], ["Tl", "4g", 0, 0.3351, 0], ["Mn", "4h", 0, 0.1668, 0.5], ["V", "2d", 0, 0.5, 0.5], ["Se", "4i", 0.2306, 0, 0.6848], ["Se", "8j", 0.2265, 0.3345, 0.6862]], "relaxed_in": "r²SCAN", "starting_structure": "a calculated one from the Alexandria database"}, "ground_state": {"method": "r²SCAN", "program": "dft", "energy_above_hull_meV_per_atom": 39, "magnetic_order": "ferromagnetic"}, "notes_on_the_results": {"notes": ["The plasma frequency is 2.13 eV at 12° from c, 1.87 along b and 1.80 at 12° from the normal to the bc plane, with a root mean square of 1.94.", "The resistivity times λ is 38.3 × 10⁻¹⁶ Ω m² along [10−1], 45.0 along b and 52.5 at 8° from [101], with a harmonic mean of 44.5.", "The mean plasma frequency is 1.67 eV for the majority spin and 0.99 eV for the minority spin, which add in squares. In these sums the two spins have 0.34 and 0.02 states per eV and atom, with root-mean-square velocities of 2.73 and 6.41 × 10⁵ m/s. With one relaxation time, the current's spin polarisation is 48%, in favour of the majority spin."]}, "run_times": {"this_property": ["r²SCAN single point with band energies, 5 runs (12 atoms, 480 k-points, spin-polarised): from 69 s (bands at 88 k-points) to 2.8 min (bands at 582 k-points) on 16 vCPUs (Intel Xeon), summing to 10 min.", "BoltzTraP2, band interpolation and Boltzmann transport, 3 runs (12 atoms, 8 bands): from 5 s (88 irreducible k-points) to 7 s (582 irreducible k-points) on 4 vCPUs (AMD EPYC), summing to 17 s.", "Together these used 2.8 vCPU-hours."]}}